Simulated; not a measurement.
{"formula": "LaAu4Ge2", "space_group": "P4_2/mnm", "property": "Bader charges", "method": {"name": "r²SCAN, with Bader's analysis of the density", "program": "our DFT code", "known_error": "In our tests on over 100 crystals, our DFT code's and VASP's mean charges of an element differed by 0.01 e in the median, and by about 0.3 e at most, in perchlorates, where our DFT code's match a calculation with all the electrons."}, "notes": ["A Bader charge is not an oxidation state: in a salt it's usually smaller, and in an alloy it also counts how the atoms share the space.", "Our own script averages the atoms' charges, and gives any maximum of the density on a bond between two like atoms of a non-metal or metalloid to those atoms.", "Electrons between the atoms, as in an electride, count as an atom's unless the density has a maximum there.", "The values leave out spin–orbit coupling."], "caution": "The crystal's structure or ground state is in some doubt; see the notes after the results.", "structure": {"cell": {"a": 8.121, "c": 4.245}, "sites": [["La", "2a", 0, 0, 0], ["Au", "8i", 0.1746, 0.5737, 0], ["Ge", "4f", 0.2755, 0.2755, 0]], "relaxed_in": "r²SCAN", "starting_structure": "a calculated one from the Alexandria database"}, "values": {"mean_charges_e": {"La": 1.63, "Au": -0.44, "Ge": 0.07}, "mean_basin_volumes_Å3": {"La": 21.9, "Au": 21.1, "Ge": 16.8}}, "ground_state": {"method": "r²SCAN", "program": "our DFT code", "energy_above_hull_meV_per_atom": 61, "magnetic_order": "none"}, "notes_on_the_results": {"notes": ["The remaining notes are on the crystal's structure and ground state.", "Another structure of this formula, one from Alexandria in space group Cmmm, lies 47 meV per atom below the crystal."]}, "run_times": {"this_property": ["Our DFT code, r²SCAN single point with Bader charges (14 atoms, 288 k-points): 70 s on 4 vCPUs (Intel Xeon)."]}}